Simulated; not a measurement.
{"formula": "Ca2Au3Ga4", "space_group": "Cmce", "property": "relaxed structure and formation energy", "method": {"name": "r²SCAN", "program": "our DFT code", "known_error": "On alloys and other crystals with few anions or none in our tests, it missed measured formation enthalpies by 0.05 eV per atom and volumes by 1.5% on average. Its competing phases and elements may have used any of our builds. Put on one zero, their energies agreed within 0.13 meV per atom in nine of ten, but about one magnetic run in fifty ended in another state."}, "notes": ["A learned potential took the relaxation's first steps, and DFT finished it. No distortion of lower symmetry was looked for, except any that an order of spins or orbitals brings, so the crystal may be unstable against one.", "The values with spin–orbit coupling rest on a further run, with no atom moved. All the others leave it out. In our tests on six compounds, our DFT code and VASP differed by 0.01 eV per atom on average in the coupling's effect on the formation energy.", "The hull is built from a list of measured and predicted phases of these elements, in the same method. Most of those were relaxed by a learned potential and then loosely by DFT, which in a few left the potential's cell as it was.", "In our tests the cohesive energies of 22 transition metals missed by 0.4 eV per atom on average, and a compound carries its elements' errors in proportion.", "The states at the Fermi level are averaged over about 0.1 eV.", "A label such as Au1 counts that element's sites, in the structure's order.", "The formation energy is relative to fcc Ca, fcc Au and α-Ga.", "Our list of phases has no other structure of this formula, so none was compared."], "values": {"formation_energy_eV_per_atom": -0.537, "energy_above_hull_meV_per_atom": 85, "cohesive_energy_eV_per_atom": 3.4, "band_gap_eV": 0.0, "states_at_fermi_level_per_eV_per_atom": 0.4, "unenhanced_sommerfeld_coefficient_mJ_per_K2_per_mol_of_atoms": 0.94, "density_g_per_cm3": 8.91, "volume_Å3_per_atom": 19.67, "magnetic_order": "none", "formation_energy_with_spin_orbit_eV_per_atom": -0.553, "band_gap_with_spin_orbit_eV": 0.0, "states_at_fermi_level_with_spin_orbit_per_eV_per_atom": 0.4, "dimensions_of_bonding": 3, "is_polar": false, "nearest_neighbours_Å": {"Au–Ga": 2.62, "Ca–Ga": 3.13}, "neighbours": {"Ca": "8 Ga at 3.13 to 3.47 Å, 7 Au at 3.14 to 3.63 Å and 3 Ca (1 at 3.65 and 2 at 3.78 Å)", "Au1": "6 Ga (4 at 2.63 and 2 at 2.79 Å) and 6 Ca (4 at 3.44 and 2 at 3.57 Å) [icosahedron]", "Au2": "5 Ga (1 at 2.62, 2 at 2.67 and 2 at 2.72 Å), 2 Au at 2.91 Å and 4 Ca (2 at 3.14 and 2 at 3.63 Å)", "Ga1": "3 Au (1 at 2.62 and 2 at 2.63 Å), 4 Ga (2 at 2.91 and 2 at 3.09 Å) and 4 Ca (2 at 3.13 and 2 at 3.28 Å)", "Ga2": "5 Au (2 at 2.67, 2 at 2.72 and 1 at 2.79 Å), 2 Ga at 3.09 Å and 4 Ca (2 at 3.18, 1 at 3.22 and 1 at 3.47 Å)"}, "lowest_mixture_of_other_formulas": [{"formula": "Ca2Au3Ga5", "space_group": "Ibam", "share_of_atoms": 0.556, "formation_energy_eV_per_atom": -0.584, "structure_is_from": "Alexandria"}, {"formula": "Ca3Au4Ga4", "space_group": "Immm", "share_of_atoms": 0.306, "formation_energy_eV_per_atom": -0.697, "structure_is_from": "Alexandria"}, {"formula": "CaAu2Ga2", "space_group": "P4/nmm", "share_of_atoms": 0.139, "formation_energy_eV_per_atom": -0.605, "structure_is_by_analogy": true}], "energy_above_that_mixture_meV_per_atom": 85}, "structure": {"cell": {"a": 5.823, "b": 15.615, "c": 7.787}, "sites": [["Ca", "8f", 0, 0.1067, 0.4047], ["Au", "4a", 0, 0, 0], ["Au", "8e", 0.25, 0.2677, 0.25], ["Ga", "8e", 0.25, 0.4353, 0.25], ["Ga", "8f", 0, 0.1782, 0.0164]], "relaxed_in": "r²SCAN", "before_relaxation": {"source": "a calculated one from the Alexandria database", "space_group": "Cmce", "cell": {"a": 5.851, "b": 15.785, "c": 7.934}, "sites": [["Ca", "8f", 0, 0.106, 0.4051], ["Au", "4a", 0, 0, 0], ["Au", "8e", 0.25, 0.2672, 0.25], ["Ga", "8e", 0.25, 0.4351, 0.25], ["Ga", "8f", 0, 0.1779, 0.0168]]}}, "notes_on_the_results": {"notes": ["No lower state came from starting with parallel spins."]}, "run_times": {"relaxation_and_ground_state": ["The learned potential PET-MAD, first guess at the structure, which DFT may not use (18 atoms): 12 s on 4 vCPUs (AMD EPYC).", "Our DFT code, r²SCAN single point, 2 runs (18 atoms): 28 s (24 k-points, spin-polarised) and 31 s (96 k-points, light settings) on 4 vCPUs (Intel Xeon).", "Our DFT code, r²SCAN single point, 3 runs (18 atoms): from 7 s (96 k-points, spin-polarised, light settings) to 24 s (300 k-points) on 16 vCPUs, summing to 52 s.", "Our DFT code, r²SCAN relaxation (18 atoms, 120 k-points, 4 steps): 9 s on 16 vCPUs (AMD EPYC).", "Our DFT code, r²SCAN single point with band energies (18 atoms, 144 k-points, bands at 136 k-points): 45 s on 16 vCPUs (Intel Xeon).", "Our DFT code, r²SCAN single point with density of states (18 atoms, 48 k-points, 384-point k-mesh for the density of states): 24 s on 16 vCPUs (Intel Xeon).", "Our DFT code, r²SCAN+SOC single point with density of states (18 atoms, 48 k-points, 384-point k-mesh for the density of states): 95 s on 16 vCPUs (Intel Xeon).", "Together these used 65 vCPU-minutes."]}}